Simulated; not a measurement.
{"fragment": "O", "formula": "O", "face": "C54-TiSi₂(131)", "about": "Part of a network of reactions for the thermal atomic layer deposition of TiSi2 on itself. The slab was cut from the crystal at rev-vdW-DF2's lattice (a = 4.805, b = 8.267, c = 8.541 Å), and is 7.5 Å thick, with its lowest 50% of atoms held and Si and Ti outermost. In rev-vdW-DF2 its surface energy is 10% above that of the lowest face that was tried, (111), at chemical potentials midway between those of the film's equilibria with its two neighbouring solids. In rev-vdW-DF2's tests of this slab with Cl, CO and an adatom, a finer k-mesh than the energies' moved an energy of adsorption by up to 0.01 eV (0.8%), a wider cell (where the site was the same) by 0.008 eV (0.5%), and more held layers by 0.01 eV (0.7%), where the percentages are of those energies' mean size. By rev-vdW-DF2's static energies this ending would take up more Si even at the film's Si-poor limit, so a lone fragment here binds to a face that would probably be partly covered. The film is taken to be this form of the crystal, though it may grow in another, or be amorphous.", "method": "Plane-wave PAW DFT. rev-vdW-DF2 made the structures and vibrations, from starts that learned potentials proposed, and r²SCAN+rVV10, optB88-vdW and RPBE are single points on those structures. optB88-vdW is close kin to rev-vdW-DF2, so their agreement shows little, and RPBE has no dispersion, so it binds large fragments too weakly. A star marks what is adsorbed. Each fragment is alone in its cell on a clean face, where a film that grows is crowded and rough. Energies are electronic, with no zero-point energy unless they say so. The slab is Ti24Si48, with its lowest 36 atoms held, in a cell of 1.11 nm² by 22.5 Å, with a dipole correction. Its k-mesh is 2×2 shifted for structures and 3×3 shifted for energies, which are extrapolated from a Gaussian smearing of 0.2 eV. Each energy had a search for lower electronic states. rev-vdW-DF2's also tested for a magnet, and the other methods have spin only where it found one. Free molecules and solids were relaxed in rev-vdW-DF2 too, in cells and meshes of their own, and each method has one cutoff for them and the slab. Atoms count as bonded within 1.22 times the sum of their covalent radii plus 0.1 Å, and hollows of different stacking aren't told apart. Wavenumbers are with the slab held still, so by the reduced mass the stretch of a bond to one of its atoms is too low, by up to about half where that atom is much the lighter.", "search": "The learned potential PET-MAD relaxed 32 starts, which were made by docking it at random sites. Another learned potential relaxed 48 more starts. DFT relaxed 3 of the proposed structures.", "known_errors": ["Against 9 binding energies of H, O and small molecules on Ru, Rh and Ir, derived from measurements, the mean absolute error was 0.33 eV (29% of the mean size) in rev-vdW-DF2, 0.49 (43%) in r²SCAN+rVV10, 0.33 (29%) in optB88-vdW and 0.29 (25%) in RPBE. In rev-vdW-DF2, all of them were too strong. RPBE's error is mostly that of NH₃ and two alkanes, which it binds too weakly or not at all. In rev-vdW-DF2, 7 differences between them of over 0.2 eV (0.61 on average) were 25% off, and 100% had the right sign. So rev-vdW-DF2 missed our pass mark (0.2 eV and 25%, with differences under 50% off and 85% right in sign). Trends between faces are barely tested. No measured case had a halogen, a precursor or a large ligand, or was on Mo or a compound.", "A random 75 early fragments were searched again, about three times as hard and from another seed. In rev-vdW-DF2 that found a state over 0.1 eV lower (3% of a mean formation energy) in 6 of them, by at most 0.8 eV. The larger ones among them had had about 50 to 65 starts on PET-MAD, where later ones have 112."], "formation_energy_eV": {"reaction": "H2O(g) → O* + H2(g)", "rev-vdW-DF2": -1.9, "r²SCAN+rVV10": -1.99, "optB88-vdW": -2.02, "RPBE": -1.49, "range": "0.53 eV, 29% of their mean size (0.12 eV without RPBE)", "signs": "agree"}, "in_rev-vdW-DF2": {"bonded": "O to 1 Si and 2 Ti", "bonds_to_the_slab_Å": {"O1–Si(s)": [1.7], "O1–Ti(s)": [2.04, 2.07]}, "bader_charge_e": -1.45, "work_function_eV": {"clean": 4.38, "with_it": 4.42}, "d_band_centre_of_the_bonded_atoms_when_clean_eV": 1.09, "largest_move_of_a_slab_atom_Å": 0.2, "wavenumbers_cm-1": "310 384 567", "poses_and_their_eV_above_it_on_the_structures_mesh": [["O to 1 Si and 2 Ti", 0.0], ["O to 1 Si and 1 Ti", 0.5], ["O to 2 Si and 1 Ti", 0.53]], "structure_Å": "O1 0.00 0.00 0.84; Ti(s) -0.41 -1.45 -0.54; Ti(s) -1.28 1.36 -0.06; Si(s) 1.37 0.42 -0.09"}, "run_times": ["a search for a fragment's poses with the learned potential PET-MAD (73 atoms): 76 s on 16 vCPUs (Intel Xeon).", "relaxations with a learned potential, and not DFT (73 atoms): 3 s on one shared H100.", "rev-vdW-DF2 relaxation of a slab, 4 runs (72 to 73 atoms): 31 to 110 s each on 16 vCPUs (AMD EPYC, Intel Xeon).", "rev-vdW-DF2 single point on a slab, with a search for lower electronic states, 3 runs (72 to 73 atoms): 17 to 240 s each on 16 vCPUs (AMD EPYC, Intel Xeon).", "r²SCAN+rVV10 single point on a slab, with a search for lower electronic states, 2 runs (72 to 73 atoms): 97 s each on 16 vCPUs (AMD EPYC).", "optB88-vdW single point on a slab, with a search for lower electronic states, 2 runs (72 to 73 atoms): 41 to 44 s each on 16 vCPUs (AMD EPYC, Intel Xeon).", "RPBE single point on a slab, with a search for lower electronic states, 2 runs (72 to 73 atoms): 19 to 38 s each on 16 vCPUs (AMD EPYC, Intel Xeon).", "rev-vdW-DF2 force constants of an adsorbate by finite differences in the DFT code (73 atoms): 194 s on 16 vCPUs (Intel Xeon)."]}